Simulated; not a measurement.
{"material": "amorphous Al₅₂Ta₁₈Ti₁₇Si₁₃ oxide", "nominal_atomic_percent": {"Al": 18.37, "O": 64.66, "Si": 4.59, "Ta": 6.36, "Ti": 6.01}, "how_its_cells_were_made": "The learned potential PET-MAD-S 1.6 cooled 6 melts of about 100 atoms (starting temperature 3000 to 3300 K) at 66 to 73 K/ps, with its pressure corrected to DFT's, to 45% of their starting temperature, and then to 300 K in a few ps. VASP, in r²SCAN+rVV10 without spin, then relaxed each glass's atoms and volume at 0 K. Springs kept the hot anions from pairing. So fast a quench leaves more disorder than a real glass has, and the composition may really crystallise or unmix.", "cell": "Number 6 of 6. One cell's values scatter about the glass's.", "atoms_in_the_cell": {"Al": 18, "O": 64, "Si": 5, "Ta": 6, "Ti": 6}, "structure": {"method": "A learned potential's quench, last relaxed in r²SCAN+rVV10 by our DFT code.", "cubic_cell_side_angstrom": 10.576, "positions_angstrom": {"Al": [[7.43, 2.38, 5.11], [10.44, 1.74, 5.48], [2.84, 9.84, 4.84], [1.8, 10.55, 7.31], [1.01, 4.42, 9.38], [0.79, 9.94, 10.23], [3.53, 3.12, 0.27], [9.0, 10.1, 3.86], [6.41, 5.53, 6.77], [6.24, 7.11, 9.45], [1.0, 10.48, 2.8], [4.43, 1.63, 6.25], [0.46, 1.95, 0.13], [8.06, 7.59, 4.92], [5.8, 4.55, 0.43], [6.52, 2.27, 10.02], [8.34, 4.9, 4.5], [8.74, 9.03, 8.8]], "O": [[4.72, 4.9, 6.69], [7.8, 7.98, 1.19], [7.82, 6.36, 3.59], [8.87, 2.12, 6.29], [9.16, 6.17, 5.65], [1.66, 8.4, 0.18], [9.74, 9.01, 10.3], [4.89, 7.58, 10.51], [9.87, 2.37, 1.4], [5.85, 1.51, 5.21], [5.32, 1.36, 7.75], [5.58, 6.85, 7.87], [0.76, 6.7, 6.77], [0.8, 6.6, 4.14], [0.51, 3.27, 5.06], [1.48, 9.04, 3.82], [8.01, 5.69, 7.76], [10.39, 7.25, 1.55], [4.64, 4.96, 4.02], [8.34, 0.09, 8.19], [2.08, 10.08, 8.97], [7.85, 0.73, 4.28], [3.63, 7.38, 6.11], [2.8, 0.31, 3.22], [9.68, 9.62, 2.29], [4.89, 7.52, 2.92], [4.57, 9.42, 4.96], [9.81, 4.7, 3.2], [0.42, 1.08, 7.04], [1.23, 5.65, 0.02], [9.03, 4.91, 0.46], [10.17, 5.41, 8.51], [6.46, 0.57, 10.06], [6.03, 5.66, 1.83], [1.07, 0.44, 1.08], [7.81, 2.82, 8.88], [2.51, 6.88, 1.96], [1.63, 9.17, 6.23], [6.5, 9.63, 6.52], [10.42, 0.76, 9.52], [9.38, 7.94, 7.65], [2.26, 4.63, 8.16], [7.11, 8.61, 9.17], [7.29, 8.86, 3.79], [7.19, 4.22, 5.73], [4.03, 4.75, 0.85], [3.88, 1.94, 1.45], [9.45, 8.75, 4.97], [4.63, 9.31, 8.38], [2.37, 4.45, 2.83], [6.55, 7.04, 5.7], [5.38, 0.16, 2.74], [3.76, 9.98, 0.78], [5.06, 3.22, 9.91], [10.51, 0.63, 4.09], [6.78, 5.47, 9.86], [10.2, 3.17, 9.27], [3.62, 2.87, 5.41], [3.07, 0.51, 6.22], [7.03, 3.22, 0.93], [2.81, 7.33, 8.75], [7.87, 3.33, 3.6], [1.85, 3.0, 10.35], [2.47, 5.14, 5.45]], "Si": [[3.94, 4.4, 5.38], [1.28, 6.94, 0.91], [9.59, 6.37, 7.29], [3.94, 0.47, 2.02], [9.34, 8.43, 1.23]], "Ta": [[8.73, 3.69, 1.86], [2.55, 6.23, 7.27], [1.06, 4.75, 4.05], [3.53, 8.72, 9.91], [4.03, 5.83, 2.46], [6.23, 10.41, 8.33]], "Ti": [[6.11, 10.37, 4.33], [9.41, 1.67, 8.17], [5.24, 8.14, 6.49], [8.55, 4.57, 9.25], [6.64, 7.3, 2.49], [0.58, 8.05, 5.16]]}}, "density": {"method": "The volume that VASP's r²SCAN+rVV10 gave after the learned potential's quench.", "known_error": "It was 4% from the measured density (root mean square) in 45 oxide glasses and dense films.", "g_per_cm3": 4.24}, "thermal_conductivity": {"method": "Calculated by the harmonic theory of Allen and Feldman, in r²SCAN+rVV10 without spin, by our plane-wave PAW DFT code. That relaxed the cell's atoms again at its volume, to 0.003 eV/Å, and found its force constants by perturbation theory, at 500 eV and Γ. They were interpolated to 4×4×4 wavevectors, with the long-ranged forces of the Born charges. A mode's diffusivity sums its couplings to the others by the heat flux, and we gave that sum's delta function a Gaussian's standard deviation of 1.4 meV, which is four spacings of the lower half of the modes. The modes have Bose–Einstein statistics, and the structure is frozen at every temperature. Anharmonicity, the long free paths of sound waves, any electrons' heat and a film's interfaces are left out.", "known_error": "It usually reads low, and it failed its check on films. For about 55 bulk oxide glasses at room temperature, it gave a median 0.8 of the measured value, and 0.65 to 1.1 for eight in ten. About a quarter of those were measured as diffusivities, which we multiplied by our own heat capacities. For 19 oxide and nitride films the median was 0.8 too, but that range was 0.5 to 1.6, and it predicted the changes between one laboratory's films no better than assuming none. In–Zn and In–Ga–Zn oxides read 0.45 to 0.75, and no oxide of Hf or Zr could be checked. Other temperatures are nearly unchecked, and the cold values can be much lower still, as Si₃N₄'s was at 100 K.", "at_300_k_w_per_m_k": 1.01, "along_x_y_and_z_at_300_k_w_per_m_k": [1.0, 1.05, 0.965], "by_temperature_w_per_m_k": {"100 K": 0.415, "150 K": 0.63, "200 K": 0.794, "250 K": 0.916, "300 K": 1.01, "400 K": 1.13, "500 K": 1.2, "600 K": 1.24}}, "dielectric_response": {"method": "Perturbation theory in r²SCAN+rVV10 by our DFT code, on a shifted 2×2×2 mesh, with the ions' part from the harmonic modes at Γ. One soft mode can dominate that part in a cell.", "known_error": "These weren't themselves checked against measurements. In 356 oxide cells both constants were a median 2% above those of a method in VASP, whose static constant erred by about 25% against measured oxides. That one was 1.6 to 1.8 times too high for five of nine films with much La or Zr, and only 0.4 to 0.6 of the four highest measured constants, those of Nb₂O₅, SrTa₂O₆, LaLuO₃ and a bismuth borate.", "electronic_dielectric_constant": 3.43, "static_dielectric_constant": 10.9, "mean_born_charges_e": {"Al": 2.98, "O": -2.06, "Si": 3.64, "Ta": 5.52, "Ti": 4.43}}, "run_times": ["r²SCAN+rVV10 relaxation, perturbation theory with a field and Allen–Feldman sums in our DFT code (99 atoms): 386 s on 16 vCPUs (AMD EPYC)."]}